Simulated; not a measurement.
{"formula": "YMg5", "space_group": "P4/mmm", "property": "relaxed structure and formation energy", "method": {"name": "r²SCAN", "program": "dft", "known_error": "On alloys and other crystals with few anions or none in our tests, it missed measured formation enthalpies by 0.05 eV per atom and volumes by 1.5% on average. Its competing phases and elements may have used any of our builds. Put on one zero, their energies agreed within 0.13 meV per atom in nine of ten, but about one magnetic run in fifty ended in another state."}, "notes": ["A learned potential took the relaxation's first steps, and DFT finished it. No distortion of lower symmetry was looked for, except any that an order of spins or orbitals brings, so the crystal may be unstable against one.", "The hull is built from a list of measured and predicted phases of these elements, in the same method. Most of those were relaxed by a learned potential and then loosely by DFT, which in a few left the potential's cell as it was.", "In our tests the cohesive energies of 22 transition metals missed by 0.4 eV per atom on average, and a compound carries its elements' errors in proportion.", "The states at the Fermi level are averaged over about 0.1 eV.", "A label such as Mg1 counts that element's sites, in the structure's order.", "The formation energy is relative to hcp Y (ferromagnetic in r²SCAN, unlike the real metal; the moments lower that metal by about 40 meV per Y atom) and hcp Mg."], "caution": "Some of these results are doubtful; see the notes after them.", "values": {"formation_energy_eV_per_atom": -0.044, "energy_above_hull_meV_per_atom": 25, "cohesive_energy_eV_per_atom": 2.16, "band_gap_eV": 0.0, "states_at_fermi_level_per_eV_per_atom": 0.46, "unenhanced_sommerfeld_coefficient_mJ_per_K2_per_mol_of_atoms": 1.07, "density_g_per_cm3": 2.41, "volume_Å3_per_atom": 24.16, "magnetic_order": "antiferromagnetic", "kind_of_order_is_decided_in_this_method": false, "net_moment_μB_per_formula_unit": 0.0, "dimensions_of_bonding": 3, "is_polar": false, "nearest_neighbours_Å": {"Mg–Mg": 3.07, "Y–Mg": 3.32}, "neighbours": {"Y": "8 Mg at 3.32 Å and 4 Y at 3.53 Å", "Mg1": "14 Mg (8 at 3.10, 4 at 3.53 and 2 at 3.63 Å)", "Mg2": "12 Mg (4 at 3.07, 4 at 3.10 and 4 at 3.53 Å)", "Mg3": "9 Mg (4 at 3.07, 4 at 3.53 and 1 at 3.63 Å) and 4 Y at 3.32 Å"}, "lowest_mixture_of_other_formulas": [{"formula": "Y2Mg7", "space_group": "Cmcm", "share_of_atoms": 0.75, "formation_energy_eV_per_atom": -0.092, "structure_is_by_analogy": true}, {"formula": "Mg", "share_of_atoms": 0.25}], "energy_above_that_mixture_meV_per_atom": 25}, "structure": {"cell": {"a": 3.528, "c": 11.647}, "sites": [["Y", "1a", 0, 0, 0], ["Mg", "1d", 0.5, 0.5, 0.5], ["Mg", "2g", 0, 0, 0.3417], ["Mg", "2h", 0.5, 0.5, 0.1887]], "relaxed_in": "r²SCAN", "before_relaxation": {"source": "a calculated one from the Alexandria database", "space_group": "P4/mmm", "cell": {"a": 3.613, "c": 11.245}, "sites": [["Y", "1a", 0, 0, 0], ["Mg", "1d", 0.5, 0.5, 0.5], ["Mg", "2g", 0, 0, 0.3415], ["Mg", "2h", 0.5, 0.5, 0.1886]]}}, "notes_on_the_results": {"notes": ["Another structure of this formula, one from Alexandria in space group Cmmm, lies 2 meV per atom below the crystal, which counts as a tie, and has nearly the same volume.", "The magnetic order is undecided, since the lowest states are too close to rank with confidence. DFT often gives a metal weak moments that the real one lacks, so this one's may not be real."]}, "run_times": {"relaxation_and_ground_state": ["The learned potential PET-MAD, first guess at the structure, which DFT may not use (6 atoms): 11 s on 4 vCPUs (Intel Xeon).", "r²SCAN single point, 11 runs: from 8 s (6 atoms, 324 k-points, light settings) to 23 s (6 atoms, 784 k-points, spin-polarised) on 4 vCPUs (Intel Xeon), summing to 2.6 min.", "r²SCAN single point, 4 runs (spin-polarised): from 5 s (12 atoms, 200 k-points, light settings) to 23 s (24 atoms, 98 k-points, light settings) on 16 vCPUs, summing to 51 s.", "r²SCAN relaxation, 3 runs (spin-polarised): from 8 s (6 atoms, 256 k-points, 5 steps) to 13 s (12 atoms, 392 k-points, 4 steps) on 16 vCPUs (AMD EPYC), summing to 30 s.", "r²SCAN single point with band energies (12 atoms, 392 k-points, bands at 96 k-points, spin-polarised): 25 s on 16 vCPUs (Intel Xeon).", "Together these used 39 vCPU-minutes."]}}